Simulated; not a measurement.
{"formula": "NbO2", "space_group": "I4_1/a", "property": "sound speeds, the Debye temperature, and rough estimates of the thermal conductivity", "method": {"name": "Christoffel's equation for sound, starting from the crystal as relaxed in vdW-DF-cx", "program": "VASP 6.6.1", "in_general": "The elastic constants, from strained cells in the ground state's own method, give the speeds and the Debye temperature. Cahill's model gives the conductivity of a glass, and Slack's formula a rough one for the crystal, with no scattering calculated and the anharmonicity guessed from Poisson's ratio. In our test on 51 measured crystals, with r²SCAN's elastic constants, Slack's was typically off by a factor of 2.6, either way. The ground state's own program gives the stresses. Our own scripts fit the elastic constants to them, and apply the published formulas."}, "values": {"longitudinal_sound_speed_of_a_polycrystal_in_km/s": null, "shear_sound_speed_of_a_polycrystal_in_km/s": null, "Debye_mean_of_the_sound_speeds_in_km/s": null, "highest_sound_speed_in_any_direction_in_km/s": null, "lowest_sound_speed_in_any_direction_in_km/s": null, "acoustic_impedance_of_a_polycrystal_in_MRayl": null, "Debye_temperature_from_the_elastic_constants_in_K": null, "least_lattice_thermal_conductivity_at_300_K_by_Cahill's_model_in_W/(m_K)": null, "lattice_thermal_conductivity_at_300_K_by_Slack's_formula_in_W/(m_K)": null}, "structure": {"origin_choice": 2, "cell": {"a": 13.665, "c": 6.005}, "sites": [["Nb", "16f", 0.113, 0.1231, 0.474], ["Nb", "16f", 0.1249, 0.3832, 0.2214], ["O", "16f", 0.0131, 0.3733, -0.0158], ["O", "16f", 0.0276, 0.3765, 0.5063], ["O", "16f", 0.1248, 0.0237, 0.7484], ["O", "16f", 0.1256, 0.0125, 0.2563]], "relaxed_in": "vdW-DF-cx", "starting_structure": "a measured one from the Crystallography Open Database"}, "notes_on_the_results": {"notes": ["Sound, from the elastic constants by VASP's vdW-DF-cx: not settled, since a strained cell's calculation failed."]}, "run_times": {"this_calculation": ["The learned potential PET-OMat, finite-difference Hessian to precondition DFT's relaxation (48 atoms): 23 s on 4 vCPUs (AMD EPYC).", "VASP, vdW-DF-cx relaxation in a fixed cell for the elastic constants, unfinished (48 atoms, 8×8×8 k-mesh): 10 h on 32 vCPUs (AMD EPYC).", "Together these used 320 vCPU-hours."]}}